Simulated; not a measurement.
{"formula": "FrTlCl3", "space_group": "R-3", "property": "relaxed structure and formation energy", "method": {"name": "r²SCAN+rVV10", "program": "our DFT code", "known_error": "On compounds with a large volume per atom in our tests, it missed measured formation enthalpies by 0.06 eV per atom and volumes by 1.7% on average."}, "notes": ["A learned potential took the relaxation's first steps, and DFT finished it. No distortion of lower symmetry was looked for, except any that an order of spins or orbitals brings, so the crystal may be unstable against one.", "The values with spin–orbit coupling rest on a further run, with no atom moved. All the others leave it out. In our tests on six compounds, our DFT code and VASP differed by 0.01 eV per atom on average in the coupling's effect on the formation energy.", "The hull is built from a list of measured and predicted phases of these elements, in the same method. Most of those were relaxed by a learned potential and then loosely by DFT, which in a few left the potential's cell as it was.", "A label such as Tl1 counts that element's sites, in the structure's order.", "The formation energy is relative to bcc Fr (a calculated form, as the solid has never been made), hcp Tl and Cl₂ molecules.", "Nearly all the compounds of Fr from which the hull is built are copies of like elements' compounds, so a missing competing phase is likelier than usual.", "Francium has no stable isotope, so this crystal is radioactive.", "The gap of a halide in r²SCAN+rVV10 is typically 25 to 35% too narrow, by our tests."], "structure": {"cell": {"a": 7.874, "c": 19.019}, "sites": [["Fr", "6c", 0, 0, 0.25], ["Tl", "3a", 0, 0, 0], ["Tl", "3b", 0, 0, 0.5], ["Cl", "18f", 0.0228, 0.4871, 0.7454]], "relaxed_in": "r²SCAN+rVV10", "before_relaxation": {"source": "a guess, made by putting other elements into another crystal's structure, with its cell estimated from like compounds, by learned potentials and a fit to DFT's volumes", "space_group": "R-3", "cell": {"a": 8.065, "c": 18.898}, "sites": [["Fr", "6c", 0, 0, 0.2476], ["Tl", "3a", 0, 0, 0], ["Tl", "3b", 0, 0, 0.5], ["Cl", "18f", 0.027, 0.4625, 0.7466]]}}, "values": {"formation_energy_eV_per_atom": -1.604, "energy_above_hull_meV_per_atom": 5, "band_gap_eV": 1.17, "gap_is_direct": false, "least_direct_gap_eV": 1.75, "density_g_per_cm3": 5.21, "volume_Å3_per_atom": 34.04, "magnetic_order": "none", "formation_energy_with_spin_orbit_eV_per_atom": -1.578, "band_gap_with_spin_orbit_eV": 1.14, "least_direct_gap_with_spin_orbit_eV": 1.74, "dimensions_of_bonding": 3, "is_polar": false, "nearest_neighbours_Å": {"Tl–Cl": 2.6, "Fr–Cl": 3.75}, "neighbours": {"Fr": "12 Cl at 3.75 to 4.13 Å [FrCl₁₂ cuboctahedron]", "Tl1": "6 Cl at 2.60 Å [TlCl₆ octahedron]", "Tl2": "6 Cl at 2.96 Å [TlCl₆ octahedron]", "Cl": "2 Tl at 2.60 and 2.96 Å (172° apart) and 4 Fr at 3.75 to 4.13 Å"}, "lowest_mixture_of_other_formulas": [{"formula": "Fr2TlCl5", "space_group": "Pnma", "share_of_atoms": 0.8, "formation_energy_eV_per_atom": -1.708, "structure_is_by_analogy": true}, {"formula": "TlCl", "space_group": "Pm-3m", "share_of_atoms": 0.2, "formation_energy_eV_per_atom": -1.214, "structure_is_from": "the Materials Project"}], "energy_above_that_mixture_meV_per_atom": 5}, "notes_on_the_results": {"notes": ["Through its 6 Cl, each Tl shares corners with 6 Tl (Tl–Cl–Tl 172°). That count leaves out Fr.", "Another structure of this formula, one built by analogy with a form of CsTlCl₃, in space group Fm-3m, is level with the crystal, and has nearly the same volume.", "The relaxed crystal is itself among the listed phases, one built by analogy with a form of CsTlCl₃.", "No moments survive from a start with parallel spins.", "The band gap is indirect, from the zone-boundary point k = (0, 0.5, 1) to the zone-boundary point k = (0.5, 0, 0.5). The least direct gap lies at a point near k = (0.3, 0.41, 0.44). Here k is in the reciprocal axes of the conventional cell."]}, "run_times": {"relaxation_and_ground_state": ["The learned potential PET-MAD, first guess at the structure, which DFT may not use (10 atoms): 12 s on 4 vCPUs (AMD EPYC).", "Our DFT code, r²SCAN+rVV10 single point, 2 runs (10 atoms): 18 s (16 k-points) and 55 s (3×3×3 k-mesh, spin-polarised) on 4 vCPUs (Intel Xeon).", "Our DFT code, r²SCAN+rVV10 relaxation (10 atoms, 3×3×3 k-mesh, 12 steps): 3.5 min on 4 vCPUs (Intel Xeon).", "Our DFT code, r²SCAN+rVV10 relaxation (10 atoms, 5×5×5 k-mesh, 2 steps): 12 s on 16 vCPUs (AMD EPYC).", "Our DFT code, r²SCAN+rVV10 single point with band energies, 2 runs (10 atoms, 3×3×3 k-mesh): 17 s (bands at 59 k-points) and 19 s (bands at 48 k-points) on 16 vCPUs (Intel Xeon).", "Our DFT code, r²SCAN+rVV10 single point with band energies, 3 runs (10 atoms, 3×3×3 k-mesh): from 20 s (bands at 8 k-points) to 23 s (bands at 15 k-points) on 4 vCPUs (Intel Xeon), summing to 66 s.", "Our DFT code, r²SCAN+rVV10+SOC single point with band energies (10 atoms, 16 k-points, bands at 10 k-points): 26 s on 16 vCPUs (AMD EPYC).", "Together these used 44 vCPU-minutes."]}}